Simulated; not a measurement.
{"formula": "TbTmGeI2", "space_group": "P3m1", "property": "band gap", "method": {"name": "HSE06, without phonons or spin–orbit coupling", "program": "our DFT code", "known_error": "We have no test on a narrow gap among heavy atoms with 4f electrons in the core, and in our tests on 56 compounds of Tl, Pb or Bi, HSE06 without spin–orbit coupling missed the measured gap by 0.5 eV on average, and was usually too wide."}, "notes": ["Real 4f levels can lie within the gap, and absorb light below it.", "The remaining notes are on the crystal's structure and ground state.", "Tb and Tm are calculated as trivalent, with their 4f electrons held in the core, so those moments and levels are left out. Their PAW files are pslibrary's, regenerated with an added f projector that was set by agreement with VASP.", "Tm's empty 4f level may really lie below the conduction band, and narrow the gap. Tm is really divalent in salts such as its diiodide, but is held trivalent here. So this crystal may really lie above a mixture that holds Tm²⁺.", "The ground state's values with spin–orbit coupling are our DFT code's without it, plus the changes that VASP finds in r²SCAN, since our DFT code can't add it with our PAW files that hold 4f electrons in the core."], "caution": "Some of these results are doubtful; see the notes after them.", "structure": {"cell": {"a": 4.183, "c": 10.535}, "sites": [["Tb", "1a", 0, 0, 0], ["Tm", "1b", "1/3", "2/3", 0.2913], ["Ge", "1c", "2/3", "1/3", 0.1485], ["I", "1a", 0, 0, 0.4772], ["I", "1b", "1/3", "2/3", 0.8082]], "relaxed_in": "r²SCAN+rVV10", "starting_structure": "a calculated one from the Open Quantum Materials Database"}, "values": {"band_gap_eV": 0.46, "gap_type": "indirect", "valence_top_at": "Γ", "conduction_bottom_at": "M", "least_direct_gap_eV": 0.93, "least_direct_gap_at": "M", "band_gap_with_spin_orbit_eV": null}, "ground_state": {"method": "r²SCAN+rVV10", "program": "our DFT code", "energy_above_hull_meV_per_atom": 3, "band_gap_eV": 0.28, "band_gap_with_spin_orbit_eV": 0.17, "magnetic_order_without_4f_moments": "none"}, "notes_on_the_results": {"notes": ["The gap with spin–orbit coupling isn't calculated, since our PAW files with 4f electrons in the core are only scalar-relativistic. The change that VASP finds in the ground state's gap can't stand in for it, since that gap is closed or may be inverted.", "Spin–orbit coupling, which is left out, may narrow this gap, or close or invert one so narrow.", "The remaining notes are on the crystal's structure and ground state.", "The ground state's band edges weren't searched for again with spin–orbit coupling, so its gap with that may be too wide."]}, "run_times": {"this_property": ["Our DFT code, HSE06 single point with band energies, 2 runs (5 atoms, 144 k-points): 1.9 min (bands at 2 k-points) and 3.0 min (bands at 6 k-points) on 16 vCPUs."]}}